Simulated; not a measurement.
{"title": "On ScF₃(100) at its sixfold site, one Sc atom takes 2 NH₃", "sort": "ligand addition", "process": "A model of a step in thermal atomic layer etching. Materials and reagents are varied systematically, so this pair needn't be a known or workable etch.", "surface": "ScF₃(100) at its sixfold site. The reacting atom is one of the top Sc atoms, chosen for its bonds to F. It starts with 6 F as neighbours, of which 1 F is terminal.", "notation": "Each energy is that of its equation's right side less the left, so it's negative where energy is released. What isn't in square brackets is a gas.", "series": [{"series": "On fluorides and fluorinated surfaces, a metal atom takes 2 NH₃", "what_changes": "the surface", "here": "ScF₃(100) at its sixfold site"}, {"series": "On ScF₃(100) at its sixfold site, one Sc atom takes 2 of a neutral base", "what_changes": "the ligand", "here": "NH₃"}, {"series": "On ScF₃(100) at its sixfold site, one Sc atom takes one NH₃ after another", "what_changes": "their number", "here": 2}], "method": {"slab": "The slab was cut from the crystal, at r²SCAN+rVV10's lattice, as a stoichiometric and nonpolar one whose ending the learned potential PET-MAD chose. Both its sides were relaxed in r²SCAN+rVV10 before its lowest atoms were held. For this record DFT relaxed all but the 35 held atoms of the slab's 120 (Sc₃₀F₉₀), in a periodic cell of 12.72 by 12.72 Å at 90° (1.62 nm²) that is 32.5 Å high.", "dft": "Plane-wave PAW DFT in our DFT code, with a cutoff of 570 eV (around which the plane waves fade out), the Γ point alone, Gaussian smearing of 0.02 eV and a dipole correction. Each gas is one molecule in a box, at the same cutoff. Structures were converged on r²SCAN+rVV10's own forces, to 0.03 eV/Å unless a doubt says otherwise, by our optimiser, in which a learned potential only chooses the next point. Each energy is then a single point with a search for lower electronic states, magnetic ones included. The values in HSE06-D3(BJ), rev-vdW-DF2, RPBE and ωB97M-V are such single points on r²SCAN+rVV10's structures, and not those methods' own minima or saddles. RPBE has no dispersion term, so can put a state that dispersion binds, as it does a large adsorbed molecule, far too high.", "search": "Each changed surface was searched with the potential PET-MAD-S 1.6, learned from r²SCAN without spin, with D3(BJ) added, in 288 to 672 relaxations from random starts, short hot dynamics, ligands placed anew and hops of anions. Only forms in which every ligand is whole and bonded to the reacting atom, and no other metal atom has moved by over 1.6 Å, were counted. Those counts include a deeper search, from new starts and with more moves of anions, for the surface with 2 NH₃ on its Sc atom and the surface without its Sc atom and 3 F. The vacancy was also searched without the limit on moves, which gained 0.1 eV at most. Molecules' shapes and spins were searched with the learned potential OrbMol-v2. DFT relaxed the lowest one or few of each, and its own lowest is given. A lower form may exist.", "crystal": "The bulk crystal is ScF₃ in the space group Pm-3m, relaxed in r²SCAN+rVV10, with a 5×5×5 mesh of k-points."}, "known_errors": ["This sort of step hasn't been checked against measurements on surfaces.", "A search with twice the effort and another seed led DFT to a form of one of the changed surfaces over 0.1 eV lower in 11 of 46 repeated cases (by up to 1.33 eV). Those repeats were made without any deeper search. On halides, slabs with 1.5 to 2.1 times the atoms changed 12 cases' energies by 0.076 eV on average (2.1% of their mean size), and by at most 0.22. VASP, on the same structures and where it found the same total moments, changed 26 cases' energies by 0.035 eV on average (1.3% of their mean size), and by at most 0.18. A finer k-mesh changed 24 cases' energies by 0.007 eV on average (0.2% of their mean size), and by at most 0.08.", "With two or more ligands on the atom, one search alone can miss a far lower form. ", "Molecules and crystals passed our check of the changes between like cases, against measured or tabulated enthalpies, which include the vibrations that these energies lack. r²SCAN+rVV10's mean errors, with their shares of the enthalpies' mean size, were 0.17 eV (5%) for 19 sublimations of halides, 0.10 eV (9%) for 13 gaseous dimers and adducts, 0.31 eV (33%) for 9 gas reactions that each exchange two to four F for Cl (half of it from InF₃ alone) and 0.33 eV (35%) for 4 reactions that form gaseous acetylacetonates. In the first two groups its values mostly lie above the enthalpies. On r²SCAN+rVV10's structures the four shares were 4, 8, 50 and 52% in HSE06-D3(BJ); 11, 10, 39 and 46% in rev-vdW-DF2; 43, 42, 41 and 53% in RPBE; 4, 5, 35 and 24% in ωB97M-V.", "Energies are electronic ones, extrapolated to no smearing, with no zero-point, thermal or entropy terms and no spin–orbit coupling. They hold for this slab and coverage, and the slab's size wasn't varied for this case.", "These are differences between minima. No barrier was calculated, nor any decomposition of the ligands, and each gas is the one written molecule, though some would condense or form larger ones."], "doubts": ["Some of these results are doubtful; see the notes after them."], "values": [{"quantity": "energy to take up the last ligand", "definition": "[the surface with 1 NH₃ on its Sc atom] + NH₃ → [the surface with 2 NH₃ on its Sc atom]", "eV": {"r²SCAN+rVV10": -0.67, "HSE06-D3(BJ)": -0.32, "rev-vdW-DF2": -0.38, "RPBE": 0.56, "ωB97M-V": -0.57}, "agreement": "The 4 methods with dispersion agree on the sign, and span 0.35 eV, or 52% of r²SCAN+rVV10's value. RPBE, without dispersion, has the opposite sign to r²SCAN+rVV10."}, {"quantity": "energy for the atom to leave with its ligands", "definition": "[the surface with 2 NH₃ on its Sc atom] → [the surface without its Sc atom and 3 F] + ScF₃(NH₃)₂", "eV": {"r²SCAN+rVV10": 3.98, "HSE06-D3(BJ)": 4.16, "rev-vdW-DF2": 3.53, "RPBE": 2.46, "ωB97M-V": 3.93}, "agreement": "The 4 methods with dispersion agree on the sign, and span 0.63 eV, or 16% of r²SCAN+rVV10's value. RPBE, without dispersion, has the same sign as r²SCAN+rVV10."}, {"quantity": "energy for the atom to leave as its plain halide", "definition": "[the starting surface] → [the surface without its Sc atom and 3 F] + ScF₃", "eV": {"r²SCAN+rVV10": 4.58, "HSE06-D3(BJ)": 5.08, "rev-vdW-DF2": 4.35, "RPBE": 4.2, "ωB97M-V": 4.59}, "agreement": "The 4 methods with dispersion agree on the sign, and span 0.73 eV, or 16% of r²SCAN+rVV10's value. RPBE, without dispersion, has the same sign as r²SCAN+rVV10."}, {"quantity": "energy of the whole removal from this site", "definition": "[the starting surface] + 2 NH₃ → [the surface without its Sc atom and 3 F] + ScF₃(NH₃)₂", "eV": {"r²SCAN+rVV10": 1.98, "HSE06-D3(BJ)": 2.57, "rev-vdW-DF2": 1.96, "RPBE": 2.24, "ωB97M-V": 2.04}, "agreement": "The 4 methods with dispersion agree on the sign, and span 0.61 eV, or 31% of r²SCAN+rVV10's value. RPBE, without dispersion, has the same sign as r²SCAN+rVV10."}, {"quantity": "energy of the whole removal from the bulk crystal", "definition": "[one Sc atom's share of the bulk crystal] + 2 NH₃ → ScF₃(NH₃)₂", "eV": {"r²SCAN+rVV10": 1.17, "HSE06-D3(BJ)": 1.19, "rev-vdW-DF2": 0.88, "RPBE": 0.52, "ωB97M-V": 1.23}, "agreement": "The 4 methods with dispersion agree on the sign, and span 0.35 eV, or 30% of r²SCAN+rVV10's value. RPBE, without dispersion, has the same sign as r²SCAN+rVV10."}], "notes": ["In the search for the surface with 1 NH₃ on its Sc atom, the learned potential met a form 0.53 eV below its own lowest, in which a ligand was no longer bonded to the reacting atom, and which DFT didn't calculate. That form was passed over, so the state may be metastable.", "With 1 NH₃, 1 of the surface's own F has gone to a new site, and that state's energy includes this, on which the methods can differ much.", "In the search for the surface with 2 NH₃ on its Sc atom, the learned potential met a form 1.18 eV below its own lowest, in which a ligand was no longer bonded to the reacting atom, and which DFT didn't calculate. That form was passed over, so the state may be metastable.", "With 2 NH₃, 1 of the surface's own F has gone to a new site, and that state's energy includes this, on which the methods can differ much."], "states": {"about": "All of these are r²SCAN+rVV10's, unless a key names another method. An atom's number is its place in the cell, and a bonded neighbour is any atom within about 1.3 times the sum of the covalent radii. A slab's gap and edges are those of the whole thin slab at its k-points, surface states and underside included, so they aren't the material's own. Where a molecule has no bound empty level, its LUMO is a state of its box. The dipole is the whole cell's, and is positive where its positive end is on top. Numbers differ from state to state. Positions are those of the reacting atom, its ligands and their bonded neighbours, or of the atoms around a vacancy, with the vacuum along +z.", "each": [{"state": "the starting surface", "formula": "Sc₃₀F₉₀", "bonded_neighbours_Å": {"Sc30": "F115 1.83, F93 2.07, F106 2.07, F110 2.07, F92 2.07, F90 2.15"}, "bonds_that_tie_it_to_the_surface_Å": {"Sc30": [2.07, 2.07, 2.07, 2.07, 2.15]}, "bader_charges_e": {"Sc30": 2.25}, "gap_eV": {"r²SCAN+rVV10": 5.96, "HSE06-D3(BJ)": 7.66}, "band_edges_from_the_vacuum_eV": {"r²SCAN+rVV10": {"highest_filled": -10.08, "lowest_empty": -4.12}, "HSE06-D3(BJ)": {"highest_filled": -11.18, "lowest_empty": -3.52}}, "dipole_e_Å": 0.01, "positions_Å": "Sc30 0.02 -0.01 16.37; F90 0.09 -0.13 14.22; F92 -1.93 0.63 16.08; F93 -0.62 -1.97 16.28; F106 1.97 -0.67 16.30; F110 0.68 1.93 16.11; F115 -0.08 0.12 18.19"}, {"state": "the surface with 1 NH₃ on its Sc atom", "formula": "Sc₃₀NH₃F₉₀", "other_starts_relaxed_by_dft_lie_higher_by_eV": [0.05, 0.05, 0.08], "bonded_neighbours_Å": {"Sc30": "F92 1.97, F90 2.03, F110 2.04, F93 2.04, F106 2.06, N121 2.26"}, "bonds_that_tie_it_to_the_surface_Å": {"Sc30": [1.97, 2.03, 2.04, 2.04, 2.06]}, "ligands'_bonds_to_metal_atoms_Å": ["NH₃: N121–Sc30 2.26"], "rise_from_its_starting_place_Å": -0.21, "bader_charges_e": {"Sc30": 2.26, "N121": -1.2, "sum over the ligands": 0.1}, "gap_eV": {"r²SCAN+rVV10": 5.94, "HSE06-D3(BJ)": 7.65}, "dipole_e_Å": 0.6}, {"state": "the surface with 2 NH₃ on its Sc atom", "formula": "Sc₃₀N₂H₆F₉₀", "other_starts_relaxed_by_dft_lie_higher_by_eV": [0.13, 0.17, 0.17, 0.17], "bonded_neighbours_Å": {"Sc30": "F93 1.99, F92 2.04, F110 2.09, F90 2.12, F106 2.14, N125 2.32, N121 2.36"}, "bonds_that_tie_it_to_the_surface_Å": {"Sc30": [1.99, 2.04, 2.09, 2.12, 2.14]}, "ligands'_bonds_to_metal_atoms_Å": ["NH₃: N121–Sc30 2.36", "NH₃: N125–Sc30 2.32"], "rise_from_its_starting_place_Å": -0.23, "bader_charges_e": {"Sc30": 2.23, "N121": -1.15, "N125": -1.17, "sum over the ligands": 0.19}, "gap_eV": {"r²SCAN+rVV10": 5.89, "HSE06-D3(BJ)": 7.36}, "band_edges_from_the_vacuum_eV": {"r²SCAN+rVV10": {"highest_filled": -8.96, "lowest_empty": -3.07}, "HSE06-D3(BJ)": {"highest_filled": -9.82, "lowest_empty": -2.46}}, "dipole_e_Å": 0.98, "positions_Å": "Sc30 -0.52 0.24 16.14; F90 0.33 0.14 14.20; F92 -1.87 1.12 14.89; F93 -1.04 -1.64 15.73; F106 -2.33 0.70 17.20; F110 0.55 2.01 16.43; N121 1.65 -0.67 16.33; H122 2.29 -0.02 16.77; H123 1.94 -0.81 15.37; H124 1.69 -1.57 16.82; N125 -0.31 -0.45 18.35; H126 -0.45 -1.47 18.33; H127 -1.07 -0.04 18.88; H128 0.55 -0.28 18.87"}, {"state": "NH₃", "formula": "NH₃", "bader_charges_e": {"N1": -1.05}}, {"state": "the surface without its Sc atom and 3 F", "formula": "Sc₂₉F₈₇", "other_starts_relaxed_by_dft_lie_higher_by_eV": [0.13, 0.51, 0.78], "bonded_neighbours_Å": {"F88": "Sc20 1.85", "F90": "Sc23 2.02, Sc24 2.17", "F111": "Sc27 1.95, Sc17 2.05", "Sc27": "F111 1.95, F102 2.03, F103 2.04, F97 2.08, F108 2.09, F96 2.12", "Sc21": "F63 1.96, F104 2.03, F92 2.07, F105 2.10, F107 2.10, F91 2.10", "Sc28": "F110 1.83, F106 2.11, F83 2.11, F103 2.11, F99 2.13, F104 2.16", "Sc24": "F72 1.96, F108 2.04, F98 2.06, F91 2.09, F97 2.09, F90 2.17", "Sc17": "F51 1.96, F81 2.00, F82 2.02, F80 2.03, F73 2.05, F111 2.05"}, "gap_eV": {"r²SCAN+rVV10": 5.52, "HSE06-D3(BJ)": 7.12}, "dipole_e_Å": 1.14, "positions_Å": "Sc17 3.83 -1.26 11.92; Sc21 11.31 -4.97 15.66; Sc24 7.96 -2.74 15.91; Sc27 4.99 -1.30 15.62; Sc28 2.59 -4.58 16.35; F88 0.06 -0.02 14.17; F90 8.70 -0.74 16.27; F111 3.99 -1.08 13.96"}, {"state": "ScF₃(NH₃)₂", "formula": "ScN₂H₆F₃", "bonded_neighbours_Å": {"Sc1": "F3 1.89, F2 1.89, F4 1.89, N9 2.33, N5 2.33"}, "bader_charges_e": {"Sc1": 2.13, "F2": -0.77, "F3": -0.77, "F4": -0.77, "N5": -1.13, "N9": -1.13}, "homo_lumo_gap_eV": {"r²SCAN+rVV10": 7.3, "HSE06-D3(BJ)": 7.95}, "positions_Å": "Sc1 7.65 8.04 8.97; F2 6.82 6.37 8.70; F3 6.95 9.58 8.13; F4 9.18 8.18 10.07; N5 9.02 7.66 7.11; H6 8.81 6.76 6.69; H7 10.00 7.67 7.37; H8 8.87 8.37 6.41; N9 6.29 8.42 10.82; H10 5.72 9.25 10.69; H11 6.85 8.55 11.65; H12 5.66 7.64 10.97"}, {"state": "ScF₃", "formula": "ScF₃", "bonded_neighbours_Å": {"Sc1": "F3 1.84, F4 1.84, F2 1.84"}, "bader_charges_e": {"Sc1": 2.16, "F4": -0.72}}]}, "notes_on_the_results": {"doubts": ["In the surface without its Sc atom and 3 F, 3 atoms that lay over 6 Å from the site have moved by over 0.9 Å, so its energy includes a wider rearrangement, and may depend on the cell.", "Against the bulk crystal the vacancy costs 0.81 eV in r²SCAN+rVV10 but 1.38 in HSE06-D3(BJ), so its form may be peculiar to the former."]}, "run_times": ["r²SCAN+rVV10 relaxation in our DFT code, with the learned potential PET-MAD choosing the steps, 20 runs (116 to 128 atoms): 50 to 781 s each on 16 vCPUs (AMD EPYC, Intel Xeon).", "r²SCAN+rVV10 single point in our DFT code, with a search for lower electronic states, 20 runs (116 to 128 atoms): 88 to 323 s each on 16 vCPUs (AMD EPYC, Intel Xeon, Intel Xeon 6975P-C).", "search for low forms with the learned potential PET-MAD and D3(BJ), 7 runs (116 to 128 atoms): 2,026 to 8,216 s each on 16 vCPUs (AMD EPYC, Intel Xeon).", "search for low forms with the learned potential PET-MAD and D3(BJ) (120 atoms): 2,358 s on 32 vCPUs (AMD EPYC).", "rev-vdW-DF2 single point in our DFT code, with a search for lower electronic states, 5 runs (116 to 128 atoms): 53 to 160 s each on 16 vCPUs (AMD EPYC, Intel Xeon).", "RPBE single point in our DFT code, with a search for lower electronic states, 5 runs (116 to 128 atoms): 38 to 263 s each on 16 vCPUs (AMD EPYC, Intel Xeon).", "HSE06-D3(BJ) single point in our DFT code, with a search for lower electronic states, 3 runs (120 to 128 atoms): 21 to 28 s each on one H100.", "ωB97M-V single point in our DFT code, with a search for lower electronic states, 2 runs (116 to 120 atoms): 48 to 54 s each on one H200.", "ωB97M-V single point in our DFT code, with a search for lower electronic states, 2 runs (124 to 128 atoms): 59 to 64 s each on one H100.", "search for a molecule's low forms with the learned potential OrbMol-v2, 3 runs (4 to 12 atoms): 13 to 28 s each on 8 vCPUs (AMD EPYC).", "r²SCAN+rVV10 relaxation of a molecule in our DFT code, with the learned potential OrbMol-v2 choosing the steps, 3 runs (4 to 12 atoms): 15 to 60 s each on 16 vCPUs (AMD EPYC).", "r²SCAN+rVV10 single point of a molecule in our DFT code, with a search for lower electronic states, 3 runs (4 to 12 atoms): 36 to 106 s each on 8 vCPUs (AMD EPYC, Intel Xeon).", "rev-vdW-DF2 single point of a molecule in our DFT code, with a search for lower electronic states, 3 runs (4 to 12 atoms): 20 to 70 s each on 8 vCPUs (AMD EPYC, Intel Xeon).", "RPBE single point of a molecule in our DFT code, with a search for lower electronic states, 3 runs (4 to 12 atoms): 9 to 38 s each on 8 vCPUs (AMD EPYC, Intel Xeon).", "HSE06-D3(BJ) single point of a molecule in our DFT code, with a search for lower electronic states, 2 runs (4 atoms): 23 to 24 s each on 8 vCPUs (AMD EPYC).", "ωB97M-V single point of a molecule in our DFT code, with a search for lower electronic states, 2 runs (4 atoms): 60 to 68 s each on 8 vCPUs (AMD EPYC).", "HSE06-D3(BJ) single point in our DFT code, with a search for lower electronic states (116 atoms): 19 s on one H200.", "HSE06-D3(BJ) single point of a molecule in our DFT code, with a search for lower electronic states (12 atoms): 56 s on 16 vCPUs (Intel Xeon).", "ωB97M-V single point of a molecule in our DFT code, with a search for lower electronic states (12 atoms): 202 s on 16 vCPUs (Intel Xeon Platinum 8488C).", "HSE06-D3(BJ) single point in our DFT code, with a search for lower electronic states (116 atoms): 559 s on 16 vCPUs (Intel Xeon).", "ωB97M-V single point in our DFT code, with a search for lower electronic states (116 atoms): 2,511 s on 16 vCPUs (Intel Xeon).", "r²SCAN+rVV10 single point of the bulk crystal in our DFT code, with a search for lower electronic states (4 atoms): 5 s on 16 vCPUs (AMD EPYC).", "rev-vdW-DF2 single point of the bulk crystal in our DFT code, with a search for lower electronic states (4 atoms): 4 s on 16 vCPUs (AMD EPYC).", "RPBE single point of the bulk crystal in our DFT code, with a search for lower electronic states (4 atoms): 5 s on 16 vCPUs (AMD EPYC).", "HSE06-D3(BJ) single point of the bulk crystal in our DFT code, with a search for lower electronic states (4 atoms): 13 s on one H200.", "ωB97M-V single point of the bulk crystal in our DFT code, with a search for lower electronic states (4 atoms): 16 s on one H200."]}